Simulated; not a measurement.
{"material": "amorphous SiO₂/largely crystalline HfO₂ with an oxide layer of 75% Ba and 25% Rb", "family": "dipole layers between amorphous silica and largely crystalline hafnia", "design": {"dopant": "Ba", "codopant": "Rb", "share": 25}, "added_cations_1e14_per_cm2": {"Ba": 5.44, "Rb": 1.81}, "method": "Learned potentials made this structure. NEP89 quenched the two films, and PET-MAD relaxed them, and then, with every mass set to 25 u, melted the middle of the stack at 5000 K, held it at 3200 K for 4.5 ps, cooled it to 1400 K in 9 ps and then to 100 K, and relaxed it. r²SCAN at 500 eV (PAW, Γ point, dipole correction) then relaxed it for up to 12 steps, towards 0.12 eV/Å. Atoms tagged 0 stayed where the potentials put them, and those tagged 2 moved as one body. The undoped stacks' and crystalline oxides' values were calculated beforehand in the DFT code, with the same PAW files. A threshold shift is the vacuum step of a blank, which is the same stack with a layer of HfO₂, less this stack's.", "check_against_measurements": "This method missed its check: for six elements, differences between mean shifts were 0.32 V off, where 0.25 was allowed and predicting no change gives 0.44. That supports a large change's direction, and not its size. The other quantities are unchecked. No measured shift was compared for Ba. No measured shift was compared for Rb.", "limits": "There is no silicon channel, gate metal or fixed charge, and the layer was put at the interface by hand. The potentials have no explicit long-range electrostatics. PET-MAD's energies favour large dipoles more than r²SCAN's do, so it probably exaggerates differences between layers. The slab's free faces can set its gap. The melt's height is fixed by an assumed volume for each oxide, which the added thickness mostly repeats.", "note": "This is one small glass. Its step scatters from glass to glass by 0.6 to 1.2 V, depending on the layer, so only the mean of many is a prediction. A state's shares are as the DFT code divides it among the atoms, and another division would give other shares.", "zero_of_the_shifts": "The blank only adds HfO₂ to HfO₂, which should shift nothing, yet its vacuum step lies 0.26 ± 0.05 V from that of the stack with no layer, for an unknown cause. So the zero of these shifts is unsure by about that much, and those from the blank were mostly more negative than the measured ones.", "threshold_shift_of_all_cells_V": {"mean": -1.419, "standard_error": 0.091, "cells": 123, "mean_from_the_stack_with_no_layer": -1.155}, "r2SCAN": {"vacuum_step_hafnia_less_silica_eV": -0.767, "slab_gap_eV": 3.395, "highest_filled_state_shares": {"O": 0.86, "Si": 0.0, "Hf": 0.0, "Ba": 0.13, "Rb": 0.0}, "lowest_empty_state_shares": {"O": 0.45, "Si": 0.02, "Hf": 0.4, "Ba": 0.08, "Rb": 0.04}, "threshold_shift_V": -0.661, "largest_force_left_eV_per_angstrom": 0.056, "dopants": {"Ba": {"effective_coordination_number": 5.02, "oxygen_bond_angstrom": 2.645, "share_of_its_oxygens_on_Si": 0.48, "share_of_its_oxygens_on_Hf": 0.52}, "Rb": {"effective_coordination_number": 4.81, "oxygen_bond_angstrom": 2.803, "share_of_its_oxygens_on_Si": 0.18, "share_of_its_oxygens_on_Hf": 0.91}}, "Si_O_Si_bridges": 44, "oxygens_on_one_Si": 8, "O_O_bonds": 0}, "structure_from_the_learned_potentials": {"cell_angstrom": [10.5, 10.5, 30.0], "elements": "O Si Si Si O O O Si O O O Si Si O Si O Si Si Si O Si O O Si O O O Si Si O O O O O Si O O Si O O Si O O O O Si O O Si O O O O Si O Si O O O Si Si O O Si O O O O O O O O O O O O O O O Hf O O O Hf O O O Hf O O Hf O Hf O O O O Hf O O O Hf O O Hf O O Hf Hf Hf O O O Hf O Hf O O O O O Hf Hf Hf Hf O O O Hf Hf O O Hf O O O Hf Hf Hf O Hf O O O Ba O Ba O O O O O Ba Rb Rb Ba Ba O Ba", "tags": "001111000001101110010001101001100011101001111100110101001111100011011110122121111112121212212111211222211221211221212212121221111222122211212221111111111111111", "positions_angstrom": [[3.377, 3.662, 6.04], [4.443, 4.417, 7.024], [7.1, 6.455, 9.241], [6.069, 9.763, 11.926], [8.633, 4.34, 12.084], [1.63, 6.086, 11.726], [4.053, 10.207, 8.489], [3.452, 9.07, 7.486], [10.32, 10.194, 5.854], [0.429, 7.787, 7.137], [9.6, 4.135, 7.351], [3.488, 8.307, 12.962], [4.995, 0.471, 9.525], [0.727, 4.237, 5.396], [6.175, 0.099, 16.133], [4.361, 1.878, 10.139], [0.986, 7.581, 11.486], [1.226, 7.245, 8.485], [0.24, 4.218, 8.47], [3.133, 4.739, 13.501], [5.361, 7.169, 6.968], [0.87, 9.965, 8.308], [9.397, 2.346, 5.363], [8.332, 7.65, 11.702], [0.825, 0.994, 10.226], [4.699, 8.564, 6.582], [8.196, 2.463, 10.398], [9.644, 3.925, 5.764], [10.428, 0.563, 8.984], [2.063, 8.644, 12.124], [8.976, 0.114, 9.691], [4.219, 6.012, 6.901], [7.773, 5.666, 7.996], [6.551, 6.678, 5.976], [1.396, 2.012, 11.337], [6.185, 4.23, 12.854], [10.109, 4.028, 9.893], [0.819, 9.331, 6.808], [5.468, 1.152, 17.19], [2.749, 7.837, 8.323], [1.814, 3.294, 6.243], [8.123, 7.417, 10.096], [2.249, 1.598, 12.585], [3.182, 7.968, 14.455], [6.892, 0.708, 11.659], [3.165, 5.537, 12.128], [6.019, 4.172, 6.631], [0.948, 5.666, 8.581], [7.666, 0.968, 10.182], [5.257, 9.712, 10.527], [9.992, 1.498, 7.73], [9.927, 7.765, 12.117], [1.41, 1.772, 5.832], [3.658, 3.39, 9.977], [2.364, 9.515, 6.357], [7.235, 5.285, 6.486], [4.068, 6.931, 12.201], [2.109, 3.12, 10.368], [0.716, 7.822, 9.917], [9.35, 3.329, 11.085], [7.139, 5.04, 11.911], [4.112, 3.984, 8.548], [5.928, 7.349, 8.496], [10.37, 1.303, 6.149], [6.697, 5.319, 10.355], [10.476, 2.614, 11.996], [1.483, 3.366, 7.841], [7.435, 8.911, 12.195], [4.808, 9.391, 12.908], [6.504, 0.889, 9.045], [3.966, 4.595, 11.024], [8.346, 4.826, 5.37], [6.721, 9.255, 18.988], [3.415, 5.372, 22.82], [10.414, 0.121, 22.817], [8.838, 9.189, 20.337], [6.914, 7.899, 22.63], [7.764, 7.358, 16.022], [5.114, 1.516, 20.981], [3.174, 8.142, 20.558], [9.991, 1.534, 15.368], [1.502, 9.132, 20.17], [3.269, 6.74, 19.134], [10.415, 3.898, 24.205], [1.597, 6.69, 21.047], [8.663, 2.604, 24.577], [6.141, 3.875, 18.594], [1.664, 1.234, 23.099], [3.014, 2.452, 16.054], [5.164, 7.856, 24.585], [3.415, 3.896, 24.202], [7.65, 10.343, 16.806], [5.166, 1.233, 23.099], [1.778, 4.15, 20.864], [5.212, 7.008, 20.907], [9.874, 1.332, 19.409], [3.413, 2.645, 22.616], [4.515, 3.034, 17.168], [4.148, 9.447, 19.487], [1.668, 5.044, 24.636], [3.414, 0.118, 22.814], [8.665, 6.49, 23.117], [1.664, 2.604, 24.57], [6.932, 6.624, 18.992], [0.04, 2.897, 20.423], [8.665, 10.3, 24.633], [10.415, 5.374, 22.824], [7.166, 7.865, 20.529], [10.414, 9.153, 24.212], [8.643, 10.419, 18.715], [5.013, 4.209, 20.814], [5.165, 2.603, 24.571], [10.407, 2.649, 22.618], [6.496, 7.876, 17.317], [5.165, 5.043, 24.635], [1.698, 5.373, 19.304], [10.406, 7.9, 22.631], [8.662, 7.857, 24.592], [0.245, 6.678, 18.828], [6.913, 2.647, 22.617], [0.567, 3.771, 18.657], [8.664, 1.237, 23.102], [6.756, 3.078, 20.402], [5.167, 6.485, 23.113], [6.916, 3.896, 24.205], [8.715, 6.72, 21.04], [7.169, 1.336, 19.472], [10.114, 9.631, 17.684], [5.294, 0.474, 19.195], [3.415, 9.152, 24.209], [6.917, 5.372, 22.822], [1.666, 10.299, 24.63], [10.467, 7.898, 20.381], [5.164, 10.299, 24.631], [1.662, 7.857, 24.584], [8.666, 5.045, 24.637], [5.067, 5.622, 19.181], [3.376, 2.884, 20.54], [6.915, 9.151, 24.211], [1.719, 1.626, 20.95], [1.665, 6.486, 23.113], [6.916, 0.119, 22.817], [3.412, 7.897, 22.628], [8.638, 3.599, 20.568], [1.153, 3.161, 14.552], [3.436, 4.295, 18.59], [5.334, 6.091, 14.658], [7.549, 6.495, 12.546], [5.61, 3.661, 15.678], [3.737, 1.766, 18.855], [5.346, 9.219, 16.303], [6.339, 0.695, 14.662], [7.899, 2.643, 14.622], [2.713, 8.29, 16.956], [8.728, 5.011, 17.781], [9.467, 9.449, 15.254], [1.356, 1.059, 17.813], [5.107, 6.45, 17.234], [4.507, 2.322, 13.539]]}, "structure_after_r2SCAN": {"cell_angstrom": [10.5, 10.5, 30.0], "elements": "O Si Si Si O O O Si O O O Si Si O Si O Si Si Si O Si O O Si O O O Si Si O O O O O Si O O Si O O Si O O O O Si O O Si O O O O Si O Si O O O Si Si O O Si O O O O O O O O O O O O O O O Hf O O O Hf O O O Hf O O Hf O Hf O O O O Hf O O O Hf O O Hf O O Hf Hf Hf O O O Hf O Hf O O O O O Hf Hf Hf Hf O O O Hf Hf O O Hf O O O Hf Hf Hf O Hf O O O Ba O Ba O O O O O Ba Rb Rb Ba Ba O Ba", "tags": "001111000001101110010001101001100011101001111100110101001111100011011110122121111112121212212111211222211221211221212212121221111222122211212221111111111111111", "positions_angstrom": [[3.377, 3.662, 6.04], [4.443, 4.417, 7.024], [7.108, 6.464, 9.24], [6.114, 9.759, 11.886], [8.581, 4.3, 12.069], [1.693, 6.101, 11.697], [4.053, 10.207, 8.489], [3.452, 9.07, 7.486], [10.32, 10.194, 5.854], [0.429, 7.787, 7.137], [9.6, 4.135, 7.351], [3.552, 8.311, 12.937], [5.012, 0.468, 9.513], [0.727, 4.237, 5.396], [6.26, 0.35, 16.268], [4.391, 1.875, 10.124], [1.045, 7.59, 11.473], [1.226, 7.245, 8.485], [0.24, 4.218, 8.47], [3.124, 4.766, 13.537], [5.361, 7.169, 6.968], [0.87, 9.965, 8.308], [9.397, 2.346, 5.363], [8.402, 7.662, 11.67], [0.801, 0.999, 10.243], [4.699, 8.564, 6.582], [8.247, 2.439, 10.352], [9.644, 3.925, 5.764], [10.428, 0.563, 8.984], [2.14, 8.649, 12.09], [8.977, 0.078, 9.665], [4.219, 6.012, 6.901], [7.773, 5.666, 7.996], [6.551, 6.678, 5.976], [1.409, 2.014, 11.354], [6.154, 4.356, 12.902], [10.105, 4.053, 9.896], [0.819, 9.331, 6.808], [5.606, 1.424, 17.339], [2.749, 7.837, 8.323], [1.814, 3.294, 6.243], [8.168, 7.405, 10.068], [2.277, 1.587, 12.591], [3.255, 8.002, 14.442], [6.908, 0.708, 11.622], [3.205, 5.536, 12.152], [6.019, 4.172, 6.631], [0.948, 5.666, 8.581], [7.684, 0.958, 10.152], [5.276, 9.701, 10.504], [9.992, 1.498, 7.73], [9.989, 7.773, 12.095], [1.41, 1.772, 5.832], [3.674, 3.378, 9.984], [2.364, 9.515, 6.357], [7.235, 5.285, 6.486], [4.129, 6.919, 12.209], [2.124, 3.096, 10.355], [0.738, 7.834, 9.911], [9.362, 3.322, 11.087], [7.133, 5.083, 11.92], [4.112, 3.984, 8.548], [5.928, 7.349, 8.496], [10.37, 1.303, 6.149], [6.68, 5.354, 10.366], [10.507, 2.65, 12.002], [1.483, 3.366, 7.841], [7.485, 8.918, 12.127], [4.888, 9.378, 12.898], [6.518, 0.878, 9.017], [3.976, 4.564, 11.052], [8.346, 4.826, 5.37], [6.828, 9.572, 19.197], [3.618, 5.701, 22.974], [10.617, 0.45, 22.971], [9.024, 9.466, 20.43], [7.117, 8.229, 22.784], [7.861, 7.604, 16.086], [5.35, 1.824, 21.14], [3.379, 8.426, 20.7], [9.824, 1.74, 15.239], [1.66, 9.419, 20.366], [3.457, 7.062, 19.262], [10.618, 4.227, 24.36], [1.799, 6.996, 21.192], [8.866, 2.934, 24.731], [6.341, 4.201, 18.722], [1.868, 1.564, 23.254], [3.083, 2.518, 16.249], [5.367, 8.186, 24.739], [3.618, 4.226, 24.356], [7.711, 10.496, 16.962], [5.369, 1.563, 23.254], [1.975, 4.458, 21.008], [5.39, 7.349, 21.032], [10.085, 1.572, 19.594], [3.616, 2.975, 22.77], [4.532, 3.26, 17.283], [4.184, 9.843, 19.6], [1.872, 5.374, 24.79], [3.618, 0.448, 22.968], [8.868, 6.819, 23.271], [1.867, 2.933, 24.724], [7.119, 6.958, 19.099], [0.225, 3.197, 20.545], [8.868, 10.63, 24.788], [10.618, 5.703, 22.978], [7.343, 8.164, 20.67], [10.617, 9.483, 24.366], [8.808, 10.719, 18.846], [5.2, 4.549, 20.932], [5.368, 2.932, 24.726], [10.61, 2.979, 22.773], [6.668, 8.195, 17.418], [5.368, 5.373, 24.789], [1.879, 5.68, 19.441], [10.609, 8.23, 22.785], [8.865, 8.187, 24.746], [0.442, 7.005, 18.963], [7.116, 2.977, 22.771], [0.698, 4.129, 18.834], [8.867, 1.567, 23.256], [6.942, 3.385, 20.517], [5.37, 6.815, 23.267], [7.119, 4.226, 24.359], [8.902, 7.02, 21.187], [7.366, 1.664, 19.558], [10.233, 9.912, 17.789], [5.496, 0.777, 19.358], [3.618, 9.482, 24.363], [7.12, 5.702, 22.976], [1.869, 10.629, 24.785], [10.629, 8.163, 20.552], [5.367, 10.629, 24.786], [1.865, 8.187, 24.738], [8.87, 5.375, 24.792], [5.266, 5.929, 19.253], [3.586, 3.238, 20.725], [7.118, 9.481, 24.365], [1.937, 1.923, 21.077], [1.868, 6.816, 23.268], [7.119, 0.449, 22.971], [3.616, 8.227, 22.782], [8.827, 3.872, 20.711], [1.216, 3.113, 14.685], [3.593, 4.638, 18.648], [5.423, 6.291, 14.748], [7.638, 6.514, 12.534], [5.569, 3.929, 15.774], [3.977, 2.135, 19.062], [5.405, 9.482, 16.436], [6.416, 0.946, 14.799], [7.862, 3.019, 14.757], [2.87, 8.397, 16.942], [8.922, 5.324, 17.902], [9.537, 9.767, 15.331], [1.798, 0.792, 18.55], [5.273, 6.778, 17.336], [4.517, 2.439, 13.634]]}, "run_times": ["melt and quench of 2 cells with the learned potential PET-MAD, 64 runs (159 atoms): 1,761 to 6,635 s each on 4 vCPUs (AMD EPYC, Intel Xeon).", "r²SCAN relaxation, 123 runs (159 atoms): 126 to 4,817 s each on 16 vCPUs (AMD EPYC, Intel Xeon).", "HSE06 single point, 4 runs (159 atoms): 655 to 1,001 s each on 16 vCPUs (Intel Xeon)."]}